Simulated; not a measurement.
{"formula": "Rb2AuSb", "space_group": "Cmcm", "property": "relaxed structure and formation energy", "method": {"name": "r²SCAN+rVV10", "program": "dft"}, "notes": ["A learned potential took the relaxation's first steps, and DFT finished it. No distortion of lower symmetry was looked for, except any that an order of spins or orbitals brings, so the crystal may be unstable against one.", "The values with spin–orbit coupling rest on a further run, with no atom moved. All the others leave it out.", "The hull is built from a list of measured and predicted phases of these elements, in the same method. Most of those were relaxed by a learned potential and then loosely by DFT, which in a few left the potential's cell as it was.", "In our tests the cohesive energies of 22 transition metals missed by 0.4 eV per atom on average, and a compound carries its elements' errors in proportion.", "The formation energy is relative to bcc Rb, fcc Au and rhombohedral Sb.", "The gap in r²SCAN+rVV10 is typically 20 to 30% too narrow, by our tests."], "values": {"formation_energy_eV_per_atom": -0.576, "energy_above_hull_meV_per_atom": 0, "cohesive_energy_eV_per_atom": 2.64, "band_gap_eV": 1.36, "gap_is_direct": true, "least_direct_gap_eV": 1.36, "density_g_per_cm3": 5.56, "volume_Å3_per_atom": 36.55, "magnetic_order": "none", "formation_energy_with_spin_orbit_eV_per_atom": -0.568, "band_gap_with_spin_orbit_eV": 1.28, "least_direct_gap_with_spin_orbit_eV": 1.28, "dimensions_of_bonding": 3, "is_polar": false, "nearest_neighbours_Å": {"Au–Sb": 2.66, "Rb–Au": 3.6}, "neighbours": {"Rb": "4 Au (2 at 3.60 and 2 at 4.22 Å), 7 Rb at 3.65 to 4.35 Å and 4 Sb (1 at 3.68, 1 at 3.75 and 2 at 3.89 Å)", "Au": "2 Sb at 2.66 Å (180° apart), 2 Au at 3.39 Å and 8 Rb (4 at 3.60 and 4 at 4.22 Å)", "Sb": "2 Au at 2.66 Å (79° apart) and 8 Rb (2 at 3.68, 2 at 3.75 and 4 at 3.89 Å)"}, "lowest_mixture_of_other_formulas": [{"formula": "Rb5AuSb2", "space_group": "R-3m", "share_of_atoms": 0.5, "formation_energy_eV_per_atom": -0.568, "structure_is_from": "Alexandria"}, {"formula": "Rb3Au3Sb2", "space_group": "R-3m", "share_of_atoms": 0.5, "formation_energy_eV_per_atom": -0.511, "structure_is_from": "the Materials Project"}], "energy_above_that_mixture_meV_per_atom": -36}, "structure": {"cell": {"a": 10.894, "b": 7.925, "c": 6.774}, "sites": [["Rb", "8g", 0.1677, 0.3284, 0.25], ["Au", "4a", 0, 0, 0], ["Sb", "4c", 0, 0.742, 0.25]], "relaxed_in": "r²SCAN+rVV10", "before_relaxation": {"source": "a calculated one, made by putting other elements into a structure from the Materials Project or the Crystallography Open Database and relaxing it with the learned potential PET-OMat", "space_group": "Cmcm", "cell": {"a": 11.173, "b": 7.953, "c": 7.071}, "sites": [["Rb", "8g", 0.1689, 0.3272, 0.25], ["Au", "4a", 0, 0, 0], ["Sb", "4c", 0, 0.7469, 0.25]]}}, "notes_on_the_results": {"notes": ["Learned potentials relaxed some other structures of this formula and put them higher, and DFT didn't calculate them. The nearest is in space group F-43m, and is estimated to lie about 355 meV per atom higher.", "The relaxed crystal is itself among the listed phases, one built by analogy with a form of K₂AuSb.", "No moments survive from a start with parallel spins.", "The band gap is direct, at Γ."], "on_the_method": {"known_error": "On compounds with a large volume per atom in our tests, it missed measured formation enthalpies by 0.06 eV per atom and volumes by 1.7% on average. Its competing phases and elements may have used any of our builds. Put on one zero, their energies agreed within 0.13 meV per atom in nine of ten, but about one magnetic run in fifty ended in another state."}}, "run_times": {"relaxation_and_ground_state": ["The learned potential PET-MAD, first guess at the structure, which DFT may not use (8 atoms): 9 s on 4 vCPUs (Intel Xeon).", "r²SCAN+rVV10 single point, 2 runs (8 atoms): 6 s (3×3×3 k-mesh) and 17 s (36 k-points, spin-polarised) on 4 vCPUs (AMD EPYC).", "r²SCAN+rVV10 relaxation (8 atoms, 36 k-points, 6 steps): 16 s on 4 vCPUs (AMD EPYC).", "r²SCAN+rVV10 relaxation (8 atoms, 144 k-points, 2 steps): 8 s on 16 vCPUs (AMD EPYC).", "r²SCAN+rVV10 single point with band energies, 2 runs (8 atoms, 36 k-points): 9 s (bands at 4 k-points) and 17 s (bands at 55 k-points) on 4 vCPUs (AMD EPYC).", "r²SCAN+rVV10+SOC single point with band energies (8 atoms, 3×3×3 k-mesh, bands at 9 k-points): 10 s on 16 vCPUs (AMD EPYC).", "Together these used 9.7 vCPU-minutes."]}}